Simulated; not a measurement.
{"formula": "ZnMnO3", "space_group": "Pnma", "property": "Bader charges", "method": {"name": "r²SCAN+U (U = 1.7 eV on Mn), with Bader's analysis of the density", "program": "our DFT code", "known_error": "In our tests on over 100 crystals, our DFT code's and VASP's mean charges of an element differed by 0.01 e in the median, and by about 0.3 e at most, in perchlorates, where our DFT code's match a calculation with all the electrons."}, "notes": ["Sites are numbered by element in the order of the structure's list, and are given only where an element's atoms differ by 0.05 e or more.", "A Bader charge is not an oxidation state: in a salt it's usually smaller, and in an alloy it also counts how the atoms share the space.", "Our own script averages the atoms' charges, and gives any maximum of the density on a bond between two like atoms of a non-metal or metalloid to those atoms.", "The remaining notes are on the crystal's structure and ground state.", "In our tests on oxides, the gap in r²SCAN with a U missed measured ones by 0.5 eV on average, and was about as often too wide as too narrow.", "r²SCAN+U can choose the wrong magnetic order, or give one to a crystal that really has none."], "caution": "The crystal's structure or ground state is in some doubt; see the notes after the results.", "structure": {"cell": {"a": 9.446, "b": 2.934, "c": 8.053}, "sites": [["Zn", "4c", 0.1095, 0.25, 0.0943], ["Mn", "4c", 0.0694, 0.25, 0.6334], ["O", "4c", 0.025, 0.25, 0.8601], ["O", "4c", 0.0631, 0.25, 0.3947], ["O", "4c", 0.3037, 0.25, 0.1434]], "relaxed_in": "r²SCAN+U (U = 1.7 eV on Mn)", "starting_structure": "a calculated one from the Alexandria database"}, "values": {"mean_charges_e": {"Zn": 1.34, "Mn": 2.01, "O": -1.12}, "charges_of_unlike_sites_e": {"O1": -1.19, "O2": -1.06, "O3": -1.12}, "mean_basin_volumes_Å3": {"Zn": 10.5, "Mn": 6.8, "O": 12.8}}, "ground_state": {"method": "r²SCAN+U", "program": "our DFT code", "energy_above_hull_meV_per_atom": 88, "magnetic_order": "ferromagnetic", "kind_of_order_is_decided_in_this_method": false}, "notes_on_the_results": {"notes": ["The remaining notes are on the crystal's structure and ground state.", "Another structure of this formula, one from the Materials Project in space group R-3, lies 81 meV per atom below the crystal.", "The magnetic order is undecided, since the lowest states are too close to rank with confidence.", "The gap depends on the order: in r²SCAN+U and on the same k-points, another state, with opposed spins and no net moment, has a gap that is 0.07 eV wider."]}, "run_times": {"this_property": ["Our DFT code, r²SCAN+U single point with Bader charges (20 atoms, 180 k-points, spin-polarised): 35 s on 16 vCPUs (AMD EPYC)."]}}